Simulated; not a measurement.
{"formula": "ZnSnGe2O6", "space_group": "C2/c", "property": "Bader charges", "method": {"name": "r²SCAN, with Bader's analysis of the density", "program": "our DFT code", "known_error": "In our tests on over 100 crystals, our DFT code's and VASP's mean charges of an element differed by 0.01 e in the median, and by about 0.3 e at most, in perchlorates, where our DFT code's match a calculation with all the electrons."}, "notes": ["A Bader charge is not an oxidation state: in a salt it's usually smaller, and in an alloy it also counts how the atoms share the space.", "Our own script averages the atoms' charges, and gives any maximum of the density on a bond between two like atoms of a non-metal or metalloid to those atoms.", "The values leave out spin–orbit coupling.", "The remaining notes are on the crystal's structure and ground state.", "The gap in r²SCAN is typically 20 to 30% too narrow, by our tests."], "caution": "The crystal's structure or ground state is in some doubt; see the notes after the results.", "values": {"mean_charges_e": {"Zn": 1.38, "Sn": 1.46, "Ge": 2.52, "O": -1.31}, "mean_basin_volumes_Å3": {"Zn": 11.1, "Sn": 23.1, "Ge": 8.0, "O": 16.0}}, "structure": {"cell": {"a": 10.976, "b": 10.088, "c": 5.618, "beta": 109.68}, "sites": [["Zn", "4e", 0, 0.2817, 0.25], ["Sn", "4e", 0, 0.8534, 0.25], ["Ge", "8f", 0.2249, 0.4036, 0.7038], ["O", "8f", 0.0854, 0.3047, 0.6101], ["O", "8f", 0.1367, 0.1874, 0.1521], ["O", "8f", 0.2114, 0.5337, 0.9012]], "relaxed_in": "r²SCAN", "starting_structure": "a calculated one from the Materials Project"}, "ground_state": {"method": "r²SCAN", "program": "our DFT code", "energy_above_hull_meV_per_atom": 106, "magnetic_order": "none"}, "notes_on_the_results": {"notes": ["The remaining notes are on the crystal's structure and ground state.", "The crystal's relaxation moved far from the starting structure.", "Learned potentials relaxed some other structures of this formula and put them higher, and DFT didn't calculate them, so one may still be lower."]}, "run_times": {"this_property": ["Our DFT code, r²SCAN single point with Bader charges (20 atoms, 120 k-points): 12 s on 16 vCPUs (Intel Xeon)."]}}